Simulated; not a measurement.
{"formula": "SrRuPdAs2", "space_group": "I-4m2", "property": "relaxed structure and formation energy", "method": {"name": "r²SCAN", "program": "dft", "known_error": "On compounds other than oxides and halides in our tests, it missed measured formation enthalpies by 0.06 eV per atom and volumes by 1.6% on average. Its competing phases and elements may have used any of our builds. Put on one zero, their energies agreed within 0.13 meV per atom in nine of ten, but about one magnetic run in fifty ended in another state."}, "notes": ["A learned potential took the relaxation's first steps, and DFT finished it. No distortion of lower symmetry was looked for, except any that an order of spins or orbitals brings, so the crystal may be unstable against one.", "The hull is built from a list of measured and predicted phases of these elements, in the same method. Most of those were relaxed by a learned potential and then loosely by DFT, which in a few left the potential's cell as it was.", "In our tests the cohesive energies of 22 transition metals missed by 0.4 eV per atom on average, and a compound carries its elements' errors in proportion.", "The states at the Fermi level are averaged over about 0.1 eV.", "Our list of phases has no other structure of this formula, so none was compared."], "caution": "Some of these results are doubtful; see the notes after them.", "values": {"formation_energy_eV_per_atom": -0.716, "energy_above_hull_meV_per_atom": 99, "cohesive_energy_eV_per_atom": 4.3, "band_gap_eV": 0.0, "states_at_fermi_level_per_eV_per_atom": 0.69, "unenhanced_sommerfeld_coefficient_mJ_per_K2_per_mol_of_atoms": 1.63, "density_g_per_cm3": 7.27, "volume_Å3_per_atom": 20.32, "magnetic_order": "ferromagnetic", "kind_of_order_is_decided_in_this_method": false, "net_moment_μB_per_formula_unit": 0.12, "dimensions_of_bonding": 3, "is_polar": false, "nearest_neighbours_Å": {"Pd–As": 2.47, "Ru–As": 2.47, "Sr–As": 3.33}, "neighbours": {"Sr": "8 As at 3.33 Å [SrAs₈ cube]", "Ru": "4 As at 2.47 Å and 4 Pd at 2.88 Å [RuAs₄ tetrahedron]", "Pd": "4 As at 2.47 Å and 4 Ru at 2.88 Å [PdAs₄ tetrahedron]", "As": "2 Ru at 2.47 Å, 2 Pd at 2.47 Å and 4 Sr at 3.33 Å"}, "shortest_distances_of_other_pairs_Å": {"Sr–Ru": 3.68, "Sr–Pd": 3.68}, "lowest_mixture_of_other_formulas": [{"formula": "SrRu2As2", "space_group": "I4/mmm", "share_of_atoms": 0.444, "formation_energy_eV_per_atom": -0.769, "structure_is_from": "the Materials Project"}, {"formula": "Sr2Pd3As3", "space_group": "Immm", "share_of_atoms": 0.356, "formation_energy_eV_per_atom": -0.951, "structure_is_by_analogy": true}, {"formula": "SrPd3As2", "space_group": "C2/m", "share_of_atoms": 0.133, "formation_energy_eV_per_atom": -0.784, "structure_is_from": "Alexandria"}, {"formula": "RuAs2", "space_group": "Pnnm", "share_of_atoms": 0.067, "formation_energy_eV_per_atom": -0.451, "structure_is_from": "the Materials Project"}], "energy_above_that_mixture_meV_per_atom": 99}, "structure": {"cell": {"a": 4.067, "c": 12.284}, "sites": [["Sr", "2a", 0, 0, 0], ["Ru", "2c", 0, 0.5, 0.25], ["Pd", "2d", 0, 0.5, 0.75], ["As", "4e", 0, 0, 0.364]], "relaxed_in": "r²SCAN", "before_relaxation": {"source": "a calculated one from the Alexandria database", "space_group": "I-4m2", "cell": {"a": 4.112, "c": 12.198}, "sites": [["Sr", "2a", 0, 0, 0], ["Ru", "2c", 0, 0.5, 0.25], ["Pd", "2d", 0, 0.5, 0.75], ["As", "4e", 0, 0, 0.3658]]}}, "notes_on_the_results": {"notes": ["Through its 8 As, Sr shares faces with 4 Sr, edges with 4 Sr, 4 Ru and 4 Pd, and corners with 8 Ru and 8 Pd. Through its 4 As, Ru shares edges with 4 Sr and 4 Pd, and corners with 8 Sr and 4 Ru (Ru–As–Ru 111°). Through its 4 As, Pd shares edges with 4 Sr and 4 Ru, and corners with 8 Sr and 4 Pd (Pd–As–Pd 111°).", "The formation energy is relative to fcc Sr (ferromagnetic in r²SCAN, unlike the real metal; the moments lower that metal by about 8 meV per Sr atom), hcp Ru, fcc Pd (ferromagnetic in r²SCAN, unlike the real metal; the moments lower that metal by about 10 meV per Pd atom) and black As (not its usual form).", "The magnetic order is undecided, since the lowest states are too close to rank with confidence. DFT often gives a metal weak moments that the real one lacks, so this one's may not be real."]}, "run_times": {"relaxation_and_ground_state": ["The learned potential PET-MAD, first guess at the structure, which DFT may not use (5 atoms): 12 s on 4 vCPUs (AMD EPYC).", "r²SCAN single point, 7 runs: from 5 s (5 atoms, 288 k-points, light settings) to 30 s (10 atoms, 144 k-points, spin-polarised, light settings) on 4 vCPUs, summing to 1.8 min.", "r²SCAN single point, 2 runs (10 atoms, spin-polarised): 16 s (432 k-points) and 17 s (144 k-points, light settings) on 16 vCPUs (AMD EPYC).", "r²SCAN relaxation, 3 runs (5 atoms, 5 steps): from 14 s (400 k-points) to 33 s (864 k-points) on 4 vCPUs, summing to 74 s.", "r²SCAN relaxation, 4 runs (spin-polarised, 6 steps): from 27 s (5 atoms, 864 k-points) to 92 s (10 atoms, 432 k-points) on 16 vCPUs (AMD EPYC), summing to 3.5 min.", "r²SCAN single point with band energies (5 atoms, 864 k-points, bands at 187 k-points, spin-polarised): 20 s on 16 vCPUs (AMD EPYC).", "Together these used 82 vCPU-minutes."]}}